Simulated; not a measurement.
{"formula": "SrZnTeO5", "space_group": "C2/c", "property": "relaxed structure and formation energy", "method": {"name": "r²SCAN", "program": "dft", "known_error": "On oxides and halides in our tests, it missed measured formation enthalpies by 0.07 eV per atom and volumes by 1% on average. Its competing phases and elements may have used one too. Put on one zero, their energies agreed within 0.13 meV per atom in nine of ten, but about one magnetic run in fifty ended in another state."}, "notes": ["A learned potential took the relaxation's first steps, and DFT finished it. No distortion of lower symmetry was looked for, except any that an order of spins or orbitals brings, so the crystal may be unstable against one.", "The values with spin–orbit coupling rest on a further run, with no atom moved. All the others leave it out.", "The hull is built from a list of measured and predicted phases of these elements, in the same method. Most of those were relaxed by a learned potential and then loosely by DFT, which in a few left the potential's cell as it was.", "A label such as O1 counts that element's sites, in the structure's order.", "Our list of phases has no other structure of this formula, so none was compared.", "The gap of an oxide of Zn, Cd, In or tetravalent Sn in r²SCAN is often half the real one."], "caution": "Some of these results are doubtful; see the notes after them.", "values": {"formation_energy_eV_per_atom": -1.902, "energy_above_hull_meV_per_atom": 5, "cohesive_energy_eV_per_atom": 4.37, "band_gap_eV": 2.5, "gap_is_direct": true, "least_direct_gap_eV": 2.5, "density_g_per_cm3": 5.52, "volume_Å3_per_atom": 13.56, "magnetic_order": "none", "formation_energy_with_spin_orbit_eV_per_atom": -1.893, "band_gap_with_spin_orbit_eV": 2.5, "least_direct_gap_with_spin_orbit_eV": 2.5, "dimensions_of_bonding": 3, "is_polar": false, "nearest_neighbours_Å": {"Te–O": 1.91, "Zn–O": 1.93, "Sr–O": 2.52}, "neighbours": {"Sr": "9 O (7 at 2.52 to 2.68 and 2 at 3.41 Å) and 1 Zn at 3.36 Å [2 more O at 3.81 Å]", "Zn": "4 O (2 at 1.93 and 2 at 1.96 Å) [ZnO₄ tetrahedron, angles 98 to 118°]", "Te": "6 O (2 at 1.91, 2 at 1.92 and 2 at 1.95 Å) [TeO₆ octahedron, angles 84 to 96°]", "O1": "2 Te at 1.95 Å (143° apart) and 1 Sr at 2.52 Å", "O2": "1 Te at 1.92 Å, 1 Zn at 1.93 Å (Te–O–Zn 127°) and 2 Sr at 2.54 and 2.68 Å", "O3": "1 Te at 1.91 Å, 1 Zn at 1.96 Å (Te–O–Zn 140°) and 2 Sr at 2.54 and 3.41 Å"}, "shortest_distances_of_other_pairs_Å": {"Sr–Te": 3.52}, "lowest_mixture_of_other_formulas": [{"formula": "Sr3Zn3Te2O12", "space_group": "Ia-3d", "share_of_atoms": 0.417, "formation_energy_eV_per_atom": -2.076, "structure_is_by_analogy": true}, {"formula": "SrTeO4", "space_group": "Pbcn", "share_of_atoms": 0.375, "formation_energy_eV_per_atom": -1.962, "structure_is_from": "the Materials Project"}, {"formula": "Zn3TeO6", "space_group": "C2/c", "share_of_atoms": 0.208, "formation_energy_eV_per_atom": -1.472, "structure_is_by_analogy": true}], "energy_above_that_mixture_meV_per_atom": 5}, "structure": {"cell": {"a": 6.773, "b": 9.397, "c": 7.418, "beta": 113.18}, "sites": [["Sr", "4e", 0, 0.334, 0.25], ["Zn", "4e", 0, 0.6911, 0.25], ["Te", "4a", 0, 0, 0], ["O", "4e", 0, 0.0655, 0.25], ["O", "8f", 0.094, 0.1902, 0.586], ["O", "8f", 0.206, 0.4464, 0.9222]], "relaxed_in": "r²SCAN", "before_relaxation": {"source": "a calculated one from the Alexandria database", "space_group": "C2/c", "cell": {"a": 6.951, "b": 9.527, "c": 7.564, "beta": 114.63}, "sites": [["Sr", "4e", 0, 0.3317, 0.25], ["Zn", "4e", 0, 0.6933, 0.25], ["Te", "4a", 0, 0, 0], ["O", "4e", 0, 0.0653, 0.25], ["O", "8f", 0.0928, 0.1917, 0.5848], ["O", "8f", 0.2059, 0.449, 0.9151]]}}, "notes_on_the_results": {"notes": ["In a separate calculation of its elastic constants at 0 K, a strain lowered the structure's energy, so it came out mechanically unstable. These values are for it undistorted.", "The formation energy is relative to fcc Sr (ferromagnetic in r²SCAN, unlike the real metal; the moments lower it by about 8 meV per atom), hcp Zn, trigonal Te and O₂ molecules.", "The relaxed crystal is itself among the listed phases, one from Alexandria.", "No moments survive from a start with parallel spins.", "The band gap is direct, at Γ."]}, "run_times": {"relaxation_and_ground_state": ["The learned potential PET-MAD, first guess at the structure, which DFT may not use (16 atoms): 12 s on 4 vCPUs (AMD EPYC).", "r²SCAN single point, 3 runs (16 atoms): from 10 s (45 k-points, spin-polarised) to 11 s (175 k-points) on 4 vCPUs (AMD EPYC), summing to 31 s.", "r²SCAN relaxation (16 atoms, 45 k-points, 7 steps): 12 s on 4 vCPUs (AMD EPYC).", "r²SCAN single point with band energies (16 atoms, 45 k-points, bands at 118 k-points): 11 s on 16 vCPUs (AMD EPYC).", "r²SCAN single point with band energies, 3 runs (16 atoms, 45 k-points): from 12 s (bands at 10 k-points) to 17 s (bands at 32 k-points) on 4 vCPUs (AMD EPYC), summing to 41 s.", "r²SCAN+SOC single point with band energies (16 atoms, 30 k-points, bands at 10 k-points): 12 s on 16 vCPUs (AMD EPYC).", "Together these used 13 vCPU-minutes."]}}